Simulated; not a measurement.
{"material": "Sc(0001) on Pd-ended PdCoO₂(0001) (delafossite structure)", "family": "metal films on ceramics with which they would react", "design": {"metal": "Sc(0001)", "substrate": "PdCoO2(0001):Pd"}, "interface": "Sc(0001) on Pd-ended PdCoO₂(0001) (delafossite structure)", "metal_structure": "hcp", "model": "A clean film on a clean face, at 0 K. It is strained to a common cell with at least six of its atoms to a layer, and never to a smaller one or a multiple of that, even where the two lattices match, so it usually meets the face at many different sites. The work of adhesion is the work to part them, or twice the metal's surface energy if that is less. The contact angle follows from it by the Young–Dupré equation.", "method": "r²SCAN+rVV10 with PAW at 450 eV, in the DFT code. The learned potential PET-MAD searched for the face's reconstruction and the film's placing, and DFT relaxed the lowest that it found, with the ceramic's lower half held and the film's outer layers rigid. There is no dipole correction. Each material's crystal and surface energy, and an insulator's band edges, were calculated once beforehand, and aren't among this design's timed runs.", "check_against_measurements": {"summary": "This method failed its check. On 45 pairs that would react, changes in the work of adhesion were 1.3 J/m² from those of liquid drops, mostly read at second hand, where 0.45 was allowed and predicting none gives 0.94. Under half of the large changes had the right sign. The drops' works were divided by 0.78, for temperature. A real drop lies on the products of its reaction, while this film lies on the unreacted crystal. The angle was not scored, and the height and any barrier are unchecked.", "properties": {}}, "warnings": ["This face's ending names its highest atoms, or an ionic crystal's highest cation, which needn't make up its whole outer plane."], "caution": "Some of these results are doubtful; see the notes after them.", "work_of_adhesion_J_per_m2": 3.0, "work_to_part_J_per_m2": 5.83, "work_to_part_before_sides_relax_J_per_m2": 6.29, "work_to_part_by_PET_MAD_J_per_m2": 5.04, "given_back_as_sides_relax_J_per_m2": {"film": 0.17, "ceramic": 0.29}, "contact_angle_degrees": 0, "metal_surface_energy_J_per_m2": 1.5, "ceramic_surface_energy_mean_of_both_faces_J_per_m2": 2.5, "first_layer_above_highest_ceramic_atom_angstrom": 1.92, "first_layer_to_nearest_ceramic_atom": {"Sc–Pd": {"least_angstrom": 2.28, "mean_angstrom": 2.45, "film_atoms": 9, "film_atoms_near_the_least": 9, "near_means_within_angstrom": 0.35}, "Sc–O": {"least_angstrom": 4.23, "mean_angstrom": 4.3, "film_atoms": 9, "film_atoms_near_the_least": 9, "near_means_within_angstrom": 0.35}, "Sc–Co": {"least_angstrom": 5.12, "mean_angstrom": 5.19, "film_atoms": 9, "film_atoms_near_the_least": 9, "near_means_within_angstrom": 0.35}}, "in_the_top_angstrom_of_a_cell_of_the_bare_face": "1 Pd", "area_angstrom2": 89.1, "film_principal_strains": [0.0189, 0.0189], "angle_as_laid_between_film_shortest_in_plane_bond_and_face_shortest_repeat_degrees": 13.9, "k_mesh": [3, 3, 1], "crystals": ["PdCoO₂ is indexed in R-3m, with a = 2.814 Å, c = 17.721 Å, as DFT relaxed it. It started from the Materials Project's entry mp-18919, which PET-MAD relaxed first."], "structure_relaxed_by_PET_MAD": {"cell_angstrom": [[-9.848, 2.437, 0.0], [-7.034, -7.31, 0.0], [0.0, 0.0, 30.859]], "elements": ["Pd", "Pd", "Pd", "Pd", "Pd", "Pd", "Pd", "Pd", "Pd", "Pd", "Pd", "Pd", "Pd", "O", "O", "O", "O", "O", "O", "O", "O", "O", "O", "O", "O", "O", "Co", "Co", "Co", "Co", "Co", "Co", "Co", "Co", "Co", "Co", "Co", "Co", "Co", "O", "O", "O", "O", "O", "O", "O", "O", "O", "O", "O", "O", "O", "Pd", "Pd", "Pd", "Pd", "Pd", "Pd", "Pd", "Pd", "Pd", "Pd", "Pd", "Pd", "Pd", "O", "O", "O", "O", "O", "O", "O", "O", "O", "O", "O", "O", "O", "Co", "Co", "Co", "Co", "Co", "Co", "Co", "Co", "Co", "Co", "Co", "Co", "Co", "O", "O", "O", "O", "O", "O", "O", "O", "O", "O", "O", "O", "O", "Sc", "Sc", "Sc", "Sc", "Sc", "Sc", "Sc", "Sc", "Sc", "Sc", "Sc", "Sc", "Sc", "Sc", "Sc", "Sc", "Sc", "Sc", "Sc", "Sc", "Sc", "Sc", "Sc", "Sc", "Sc", "Sc", "Sc", "Sc", "Sc", "Sc", "Sc", "Sc", "Sc", "Sc", "Sc", "Sc"], "positions_angstrom": [[-13.03, -6.047, 15.463], [-11.352, -3.031, 15.524], [-9.625, -0.822, 15.52], [-10.356, -5.561, 15.477], [-8.581, -3.454, 15.525], [-6.934, -1.31, 15.462], [-6.9, -5.497, 15.518], [-5.14, -3.387, 15.451], [-4.269, -0.83, 15.259], [-13.961, -3.462, 15.519], [-12.308, -0.444, 15.463], [-1.573, -0.317, 15.466], [-8.687, 1.65, 15.522], [-12.681, -5.702, 13.254], [-11.258, -3.242, 13.27], [-9.847, -0.812, 13.271], [-9.868, -5.681, 13.257], [-8.448, -3.251, 13.271], [-7.031, -0.826, 13.253], [-7.031, -5.676, 13.271], [-5.606, -3.252, 13.253], [-4.22, -0.808, 13.156], [-14.066, -3.256, 13.27], [-12.654, -0.797, 13.255], [-1.417, -0.786, 13.257], [-8.454, 1.627, 13.271], [-14.079, -4.873, 12.317], [-12.662, -2.435, 12.322], [-11.251, 0.009, 12.317], [-11.268, -4.868, 12.317], [-9.852, -2.435, 12.322], [-8.448, -0.001, 12.322], [-8.447, -4.868, 12.323], [-7.038, -2.444, 12.315], [-5.644, 0.001, 12.279], [-5.627, -4.876, 12.316], [-4.216, -2.444, 12.279], [-2.813, 0.015, 12.281], [-9.85, 2.446, 12.317], [-7.054, 0.817, 11.348], [-12.67, -4.058, 11.356], [-11.254, -1.618, 11.357], [-4.23, 0.828, 11.335], [-9.855, -4.058, 11.357], [-8.443, -1.627, 11.357], [-8.433, -6.483, 11.349], [-7.036, -4.065, 11.356], [-5.638, -1.636, 11.335], [-15.478, -4.06, 11.354], [-4.218, -4.075, 11.348], [-2.8, -1.622, 11.335], [-9.847, 0.819, 11.356], [-7.034, 0.812, 9.357], [-12.662, -4.061, 9.357], [-11.255, -1.624, 9.357], [-4.22, 0.812, 9.357], [-9.848, -4.061, 9.357], [-8.441, -1.624, 9.357], [-8.441, -6.498, 9.357], [-7.034, -4.061, 9.357], [-5.627, -1.624, 9.357], [-15.475, -4.061, 9.357], [-4.221, -4.061, 9.357], [-2.814, -1.624, 9.357], [-9.848, 0.812, 9.357], [-7.028, 0.807, 7.378], [-12.656, -4.067, 7.378], [-11.249, -1.63, 7.378], [-4.215, 0.807, 7.378], [-9.842, -4.067, 7.378], [-8.435, -1.63, 7.378], [-8.435, -6.504, 7.378], [-7.028, -4.067, 7.378], [-5.622, -1.63, 7.378], [-15.469, -4.067, 7.378], [-4.215, -4.067, 7.378], [-2.808, -1.63, 7.378], [-9.842, 0.807, 7.378], [-12.655, -5.692, 6.389], [-11.248, -3.255, 6.389], [-9.841, -0.819, 6.389], [-9.841, -5.692, 6.389], [-8.434, -3.255, 6.389], [-7.027, -0.819, 6.389], [-7.027, -5.692, 6.389], [-5.62, -3.255, 6.389], [-4.214, -0.819, 6.389], [-14.061, -3.255, 6.389], [-12.655, -0.819, 6.389], [-1.4, -0.819, 6.389], [-8.434, 1.618, 6.389], [-14.061, -4.88, 5.5], [-12.655, -2.443, 5.5], [-11.248, -0.006, 5.5], [-11.248, -4.88, 5.5], [-9.841, -2.443, 5.5], [-8.434, -0.006, 5.5], [-8.434, -4.88, 5.5], [-7.027, -2.443, 5.5], [-5.62, -0.006, 5.5], [-5.62, -4.88, 5.5], [-4.213, -2.443, 5.5], [-2.807, -0.006, 5.5], [-9.841, 2.43, 5.5], [-21.025, -5.636, 17.556], [-18.644, -3.211, 17.395], [-23.513, -8.103, 17.394], [-17.744, -6.555, 17.395], [-15.459, -4.046, 17.537], [-20.192, -9.003, 17.396], [-24.413, -4.783, 17.398], [-21.994, -2.338, 17.396], [-26.713, -7.291, 17.524], [-21.56, -7.574, 20.199], [-19.187, -5.119, 20.204], [-16.879, -2.669, 20.227], [-18.288, -8.362, 20.212], [-15.93, -5.956, 20.23], [-13.563, -3.49, 20.228], [-24.819, -6.739, 20.211], [-22.5, -4.291, 20.201], [-20.149, -1.89, 20.213], [-21.08, -5.665, 22.767], [-18.735, -3.228, 22.767], [-23.424, -8.102, 22.767], [-17.797, -6.478, 22.767], [-15.452, -4.041, 22.767], [-20.142, -8.914, 22.767], [-24.362, -4.853, 22.767], [-22.018, -2.416, 22.767], [-26.707, -7.29, 22.767], [-21.549, -7.56, 25.359], [-19.204, -5.124, 25.359], [-16.859, -2.687, 25.359], [-18.266, -8.373, 25.359], [-15.921, -5.936, 25.359], [-13.576, -3.499, 25.359], [-24.831, -6.748, 25.359], [-22.487, -4.312, 25.359], [-20.142, -1.875, 25.359]]}, "structure_relaxed_by_DFT": {"cell_angstrom": [[-9.848, 2.437, 0.0], [-7.034, -7.31, 0.0], [0.0, 0.0, 30.859]], "elements": ["Pd", "Pd", "Pd", "Pd", "Pd", "Pd", "Pd", "Pd", "Pd", "Pd", "Pd", "Pd", "Pd", "O", "O", "O", "O", "O", "O", "O", "O", "O", "O", "O", "O", "O", "Co", "Co", "Co", "Co", "Co", "Co", "Co", "Co", "Co", "Co", "Co", "Co", "Co", "O", "O", "O", "O", "O", "O", "O", "O", "O", "O", "O", "O", "O", "Pd", "Pd", "Pd", "Pd", "Pd", "Pd", "Pd", "Pd", "Pd", "Pd", "Pd", "Pd", "Pd", "O", "O", "O", "O", "O", "O", "O", "O", "O", "O", "O", "O", "O", "Co", "Co", "Co", "Co", "Co", "Co", "Co", "Co", "Co", "Co", "Co", "Co", "Co", "O", "O", "O", "O", "O", "O", "O", "O", "O", "O", "O", "O", "O", "Sc", "Sc", "Sc", "Sc", "Sc", "Sc", "Sc", "Sc", "Sc", "Sc", "Sc", "Sc", "Sc", "Sc", "Sc", "Sc", "Sc", "Sc", "Sc", "Sc", "Sc", "Sc", "Sc", "Sc", "Sc", "Sc", "Sc", "Sc", "Sc", "Sc", "Sc", "Sc", "Sc", "Sc", "Sc", "Sc"], "positions_angstrom": [[-13.017, -6.028, 15.455], [-11.348, -3.063, 15.473], [-9.676, -0.808, 15.467], [-10.333, -5.587, 15.458], [-8.568, -3.46, 15.466], [-7.001, -1.287, 15.447], [-6.934, -5.526, 15.486], [-5.189, -3.393, 15.436], [-4.335, -0.848, 15.219], [-13.953, -3.438, 15.484], [-12.355, -0.472, 15.444], [-1.61, -0.366, 15.449], [-8.68, 1.631, 15.49], [-12.678, -5.703, 13.273], [-11.257, -3.242, 13.284], [-9.851, -0.815, 13.281], [-9.87, -5.686, 13.272], [-8.453, -3.248, 13.283], [-7.03, -0.822, 13.268], [-7.034, -5.678, 13.294], [-5.613, -3.246, 13.268], [-4.216, -0.808, 13.151], [-14.07, -3.256, 13.293], [-12.661, -0.798, 13.268], [-1.424, -0.79, 13.276], [-8.456, 1.627, 13.296], [-14.079, -4.873, 12.324], [-12.664, -2.436, 12.324], [-11.255, 0.006, 12.318], [-11.265, -4.869, 12.318], [-9.853, -2.435, 12.32], [-8.448, 0.0, 12.324], [-8.447, -4.869, 12.325], [-7.039, -2.44, 12.316], [-5.644, 0.005, 12.279], [-5.63, -4.877, 12.322], [-4.218, -2.446, 12.277], [-2.81, 0.014, 12.278], [-9.85, 2.444, 12.325], [-7.056, 0.821, 11.349], [-12.673, -4.059, 11.357], [-11.258, -1.62, 11.354], [-4.23, 0.831, 11.333], [-9.855, -4.059, 11.355], [-8.446, -1.624, 11.354], [-8.43, -6.483, 11.349], [-7.038, -4.066, 11.356], [-5.642, -1.634, 11.333], [-15.48, -4.06, 11.358], [-4.223, -4.078, 11.348], [-2.8, -1.624, 11.333], [-9.849, 0.82, 11.357], [-7.034, 0.812, 9.357], [-12.662, -4.061, 9.357], [-11.255, -1.624, 9.357], [-4.22, 0.812, 9.357], [-9.848, -4.061, 9.357], [-8.441, -1.624, 9.357], [-8.441, -6.498, 9.357], [-7.034, -4.061, 9.357], [-5.627, -1.624, 9.357], [-15.475, -4.061, 9.357], [-4.221, -4.061, 9.357], [-2.814, -1.624, 9.357], [-9.848, 0.812, 9.357], [-7.028, 0.807, 7.378], [-12.656, -4.067, 7.378], [-11.249, -1.63, 7.378], [-4.215, 0.807, 7.378], [-9.842, -4.067, 7.378], [-8.435, -1.63, 7.378], [-8.435, -6.504, 7.378], [-7.028, -4.067, 7.378], [-5.622, -1.63, 7.378], [-15.469, -4.067, 7.378], [-4.215, -4.067, 7.378], [-2.808, -1.63, 7.378], [-9.842, 0.807, 7.378], [-12.655, -5.692, 6.389], [-11.248, -3.255, 6.389], [-9.841, -0.819, 6.389], [-9.841, -5.692, 6.389], [-8.434, -3.255, 6.389], [-7.027, -0.819, 6.389], [-7.027, -5.692, 6.389], [-5.62, -3.255, 6.389], [-4.214, -0.819, 6.389], [-14.061, -3.255, 6.389], [-12.655, -0.819, 6.389], [-1.4, -0.819, 6.389], [-8.434, 1.618, 6.389], [-14.061, -4.88, 5.5], [-12.655, -2.443, 5.5], [-11.248, -0.006, 5.5], [-11.248, -4.88, 5.5], [-9.841, -2.443, 5.5], [-8.434, -0.006, 5.5], [-8.434, -4.88, 5.5], [-7.027, -2.443, 5.5], [-5.62, -0.006, 5.5], [-5.62, -4.88, 5.5], [-4.213, -2.443, 5.5], [-2.807, -0.006, 5.5], [-9.841, 2.43, 5.5], [-20.944, -5.616, 17.484], [-18.626, -3.211, 17.372], [-23.523, -8.067, 17.366], [-17.736, -6.576, 17.368], [-15.449, -4.04, 17.487], [-20.202, -9.006, 17.374], [-24.387, -4.764, 17.38], [-21.961, -2.334, 17.371], [-26.698, -7.289, 17.455], [-21.558, -7.568, 20.181], [-19.175, -5.12, 20.191], [-16.855, -2.671, 20.211], [-18.28, -8.376, 20.204], [-15.931, -5.934, 20.212], [-13.571, -3.503, 20.216], [-24.83, -6.727, 20.207], [-22.489, -4.291, 20.185], [-20.128, -1.878, 20.206], [-21.08, -5.662, 22.78], [-18.735, -3.225, 22.78], [-23.425, -8.099, 22.78], [-17.798, -6.474, 22.78], [-15.453, -4.038, 22.78], [-20.142, -8.911, 22.78], [-24.363, -4.85, 22.78], [-22.018, -2.413, 22.78], [-26.708, -7.286, 22.78], [-21.549, -7.557, 25.373], [-19.204, -5.121, 25.373], [-16.86, -2.684, 25.373], [-18.266, -8.37, 25.373], [-15.922, -5.933, 25.373], [-13.577, -3.496, 25.373], [-24.832, -6.745, 25.373], [-22.487, -4.308, 25.373], [-20.142, -1.872, 25.373]]}, "work_of_adhesion_is_capped": "The calculated work to part is larger than the metal's own work of cohesion, so the work of adhesion is the latter. The work to part is the interface's, and a margin of under about 0.1 J/m² doesn't settle which would break first.", "notes_on_the_results": {"known_limit": "There is no Hubbard U, and no spin unless the metal is a magnet, so the oxide's metal ions at the cut face may be poorly described. ", "warnings": ["By PET-MAD's energies of known phases, these two would react, by 1.64 eV an atom. This is their contact before any new phase has grown."]}, "run_times": ["search of a film's placings with PET-MAD (140 atoms): 106 s on 16 vCPUs (AMD EPYC).", "r²SCAN+rVV10 relaxation of a slab, 5 runs (36 to 140 atoms): 25 to 1,453 s each on 16 vCPUs (Intel Xeon)."]}